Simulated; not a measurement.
{"formula": "Ag2CdSiS4", "space_group": "Pmn2_1", "property": "relaxed structure and formation energy", "method": {"name": "r²SCAN", "program": "dft", "known_error": "On compounds other than oxides and halides in our tests, it missed measured formation enthalpies by 0.06 eV per atom and volumes by 1.6% on average. Its competing phases and elements may have used one too. Put on one zero, their energies agreed within 0.13 meV per atom in nine of ten, but about one magnetic run in fifty ended in another state."}, "notes": ["A learned potential took the relaxation's first steps, and DFT finished it. No distortion of lower symmetry was looked for, except any that an order of spins or orbitals brings, so the crystal may be unstable against one.", "The hull is built from a list of measured and predicted phases of these elements, in the same method. Most of those were relaxed by a learned potential and then loosely by DFT, which in a few left the potential's cell as it was.", "In our tests the cohesive energies of 22 transition metals missed by 0.4 eV per atom on average, and a compound carries its elements' errors in proportion.", "A label such as S1 counts that element's sites, in the structure's order.", "The formation energy is relative to fcc Ag, hcp Cd, diamond Si and orthorhombic S₈.", "Our list of phases has no other structure of this formula, so none was compared.", "r²SCAN puts Cu's and Ag's filled d levels too high, so such a compound's gap is typically 0.6 to 1.1 eV too narrow, and can close."], "structure": {"cell": {"a": 7.649, "b": 7.043, "c": 6.607}, "sites": [["Ag", "4b", 0.2397, 0.1732, 0], ["Cd", "2a", 0, 0.3631, 0.4813], ["Si", "2a", 0, 0.6766, 0.9833], ["S", "2a", 0, 0.3945, 0.8677], ["S", "2a", 0, 0.6814, 0.3056], ["S", "4b", 0.2263, 0.828, 0.8799]], "relaxed_in": "r²SCAN", "before_relaxation": {"source": "a calculated one from the Materials Cloud three-dimensional crystals database, as copied in the data set Massive Atomic Diversity", "space_group": "Pmn2_1", "cell": {"a": 7.616, "b": 6.911, "c": 6.54}, "sites": [["Ag", "4b", 0.2421, 0.175, 0], ["Cd", "2a", 0, 0.3614, 0.4812], ["Si", "2a", 0, 0.6761, 0.9823], ["S", "2a", 0, 0.3868, 0.8683], ["S", "2a", 0, 0.6848, 0.3089], ["S", "4b", 0.2275, 0.8307, 0.8766]]}}, "values": {"formation_energy_eV_per_atom": -0.576, "energy_above_hull_meV_per_atom": 0, "cohesive_energy_eV_per_atom": 3.49, "band_gap_eV": 1.52, "gap_is_direct": true, "least_direct_gap_eV": 1.52, "density_g_per_cm3": 4.52, "volume_Å3_per_atom": 22.25, "magnetic_order": "none", "dimensions_of_bonding": 3, "is_polar": true, "nearest_neighbours_Å": {"Si–S": 2.13, "Ag–S": 2.52, "Cd–S": 2.53}, "neighbours": {"Ag": "4 S (1 at 2.52, 2 at 2.56 and 1 at 2.58 Å) [AgS₄ tetrahedron, angles 98 to 116°]", "Cd": "4 S (1 at 2.53, 1 at 2.56 and 2 at 2.58 Å) [CdS₄ tetrahedron]", "Si": "4 S (2 at 2.13 and 2 at 2.14 Å) [SiS₄ tetrahedron]", "S1": "1 Si at 2.13 Å, 2 Ag at 2.56 Å and 1 Cd at 2.56 Å", "S2": "1 Si at 2.13 Å, 1 Cd at 2.53 Å and 2 Ag at 2.58 Å", "S3": "1 Si at 2.14 Å, 2 Ag at 2.52 and 2.56 Å and 1 Cd at 2.58 Å"}, "shortest_distances_of_other_pairs_Å": {"Ag–Ag": 3.67, "Ag–Cd": 3.83, "Cd–Si": 3.83, "Ag–Si": 3.91}, "lowest_mixture_of_other_formulas": [{"formula": "Ag4CdSi2S7", "space_group": "Cc", "share_of_atoms": 0.7, "formation_energy_eV_per_atom": -0.526, "structure_is_by_analogy": true}, {"formula": "Cd4SiS6", "space_group": "Cc", "share_of_atoms": 0.206, "formation_energy_eV_per_atom": -0.811, "structure_is_from": "the Materials Project"}, {"formula": "Ag8SiS6", "space_group": "Pna2_1", "share_of_atoms": 0.094, "formation_energy_eV_per_atom": -0.295, "structure_is_from": "the Materials Project"}], "energy_above_that_mixture_meV_per_atom": -13}, "measured": ["Measured: band gap 2.56 eV (powder, diffuse reflectance)."], "notes_on_the_results": {"notes": ["Through its 4 S, Ag shares corners with 4 Ag (Ag–S–Ag 91 to 108°), 4 Cd and 4 Si. Through its 4 S, Cd shares corners with 8 Ag and 4 Si. Through its 4 S, Si shares corners with 8 Ag and 4 Cd.", "The relaxed crystal is itself among the listed phases, one built by analogy with a form of Li₂CdSiS₄.", "No moments survive from a start with parallel spins.", "The band gap is direct, at Γ."]}, "run_times": {"relaxation_and_ground_state": ["r²SCAN single point, 2 runs (16 atoms): 17 s (36 k-points, spin-polarised) and 30 s (120 k-points) on 4 vCPUs (AMD EPYC).", "r²SCAN relaxation (16 atoms, 36 k-points, 6 steps): 15 s on 16 vCPUs (AMD EPYC).", "r²SCAN single point with band energies (16 atoms, 36 k-points, bands at 66 k-points): 10 s on 16 vCPUs (AMD EPYC).", "r²SCAN single point with band energies (16 atoms, 36 k-points, bands at 4 k-points): 16 s on 4 vCPUs (AMD EPYC).", "Together these used 11 vCPU-minutes."]}}